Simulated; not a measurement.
{"film": "RuSi", "face": "CsCl-type RuSi(110)", "precursor": "[RuCl2(CO)3]2", "co_reactants": ["SiH4"], "about": "A calculated cycle of thermal atomic layer deposition (ALD), in growth on one face of the film itself, so it says nothing of nucleation on another material. Its values are calculated, and use a measurement only where they say so. The precursor and the process may never have been tried, and volatility wasn't calculated. * marks an adsorbed species, (g) a gas and (s) a solid. Formulas show which atoms are joined, and no multiple bonds.", "caveat": "In rev-vdW-DF2's tests of this slab with Cl, CO and an adatom, a finer k-mesh than the energies' moved an energy of adsorption by up to 0.03 eV (1.5%), a wider cell (where the site was the same) by 0.02 eV (1.1%), and more held layers by 0.04 eV (2.2%), where the percentages are of those energies' mean size. The film is taken to be this form of the crystal, though it may grow in another, or be amorphous.", "series": ["Thermal ALD on CsCl-type RuSi(110) with SiH4, in which the metal's precursor changes", "Thermal ALD on CsCl-type RuSi(110) from [RuCl2(CO)3]2, in which the co-reactant changes", "Thermal ALD from [RuCl2(CO)3]2 and SiH4, in which the film or its face changes"], "conditions": "[RuCl2(CO)3]2 at 10 Pa for 2 s, then SiH4 at 100 Pa for 10 s, each followed by 5 s in vacuum. Single RuCl2(CO)3 units are in equilibrium with larger molecules, which are taken to land as such units with no barrier.", "method": {"slab": "The slab was cut from the crystal at rev-vdW-DF2's lattice (a = 2.931 Å), and is 6.3 Å thick, with its lowest 50% of atoms held and Ru and Si outermost. In rev-vdW-DF2 it had the lowest surface energy of 8 endings of 5 low-index faces that aren't polar, each in its smallest cell, at chemical potentials midway between those of the film's equilibria with its two neighbouring solids.", "dft": "Plane-wave PAW DFT in our DFT code. Each adsorbed fragment and each step was calculated alone on a slab about 11 to 14 Å wide. Learned potentials proposed poses and paths, and rev-vdW-DF2 gave the structures and the adsorbates' harmonic vibrations. r²SCAN+rVV10, optB88-vdW and RPBE are single points on those. optB88-vdW is close kin to rev-vdW-DF2, so their agreement shows little. RPBE has no dispersion, and can leave a molecule unbound on those structures, which acts as a false barrier to its landing, so its kinetics means little for bulky precursors.", "network": "The steps were listed by rule: the loss of each ligand, the scissions of small fragments, chosen transfers of H and of ligands, and the ways to volatile products. A step outside that list may be faster. A metal complex or silane that any of our cycles doses is taken only in the pose in which it lands, even where a step makes it on the face. Some have a form that is lower by 0.2 to about 2 eV, so such a step can be far too slow. No step here joins C* to C2*, which can matter. ", "rates": "Harmonic transition-state theory, on the adsorbates' own modes less a saddle's lowest, with those under 50 cm⁻¹ raised to that, and ideal gases with their full entropy. There's no tunnelling, and equivalent paths count once. Diffusion and a molecule's landing in its adsorbed state are assumed to have no barrier. An atom joins or leaves a solid, with no barrier, as a bare adatom. On a flat face a lone one usually lies well above the solid, so the last ligand may leave more easily at a real step or island. A metal atom can also do so with one of the face's O, as at a kink, and in a further run with one halogen. Either can give etching, which may or may not be real. Where DFT's layers of a compound film's own elements, or of Al or Zn, gather into islands, atoms also pass straight between those and the solids, which can speed etching as well as growth, though a step's values are a lone adatom's. Other atoms first have to leave theirs.", "simulation": "Our own mean-field rate equations, with 15 sites a nm² and nothing fitted to measurements, ran from the clean face for up to 100 cycles. Residues can go on building up for thousands, so even a growth that isn't marked as still changing may later fall, or stop. By-products never return, one with a metal, Si or B but no C or H leaves no faster than its vapour pressure in that functional allows (where it isn't also a reactant, and the calculated solids and 100 Pa of O2 can make it up; RPBE's is often many powers of ten above the others', and can give false etching), and the face keeps its structure. In a cycle, residues stay on top and block the face, and a solid that their chemical potentials favour is only noted. The precursor was also run by itself, on the steps that all its cycles on this face share, and once more with its metal's carbides, nitrides, oxides and phosphides free to grow and one atomic layer of the film within reach. Any carbon of its own can also become graphite, with no barrier, in a third such run, and in no other. In those three its own O, and its N except on a nitride, are crowded as its other fragments are. No other solid has a surface of its own, so the model can miss the growth of an oxide that ends a real window. The cycles ended sooner only where they repeated exactly, or were very slow to integrate. Any others are marked as still changing if their deposit varied by over 5% plus 0.005 atoms a nm² in the last 30, unless they swing. A swing's mean can depend on the time steps. The metal and each calculated compound of the film's two elements can grow, with no barrier to nucleation or to mixing, though a bare metal atom reaches a compound only through its pure solid, and one atomic layer of the earlier film can react in each cycle, or in the whole of a reactant's run by itself. Many windows rest on that depth. Si or B that nothing takes up stays adsorbed, so its dose limits itself by assumption. Bare foreign adatoms that are under 1e-20 a site name no solid, unless the face also holds islands of them, or bare carbon chains. A gas whose solids weren't calculated is assumed to have another halide's vapour pressure: RuCl3 takes RuI3's. In rev-vdW-DF2 at 300 °C, 37 pairs of one metal's like chlorides, bromides and iodides, of which at least one was under 100 Pa, differed by a mean 0.8 powers of ten (6% of the free energy of vaporisation), and Mo's and Rh's fluorides by up to 4.", "crowding": "A fragment's binding weakens as in DFT's layers of it, or of one with the same two or more atoms other than H, and steeply beyond the densest, which a small cell can make too sharp for a large ligand. Any other, and NH3, is raised by the layer's spreading pressure times its van der Waals footprint, and if it's volatile by at most its binding. Any attraction in DFT's layers is left out, unless single atoms gather into islands. A gas with a calculated vapour pressure counts as volatile above 1e-4 Pa, a sharp switch that can itself start or stop the growth. Only this cycle's own layers lend their curves, so another cycle on this face may crowd the same fragment differently. A molecule that may lie on top of the layer takes almost no room, so one that evaporates slowly can pile up past a layer. A metal complex's saddle is raised as its reactants are, and any other by the mean of its two sides. There are no hydrogen bonds between unlike species, so NH3 and H2O are hindered too much. In 5678 of our rev-vdW-DF2 calculations of a fragment or a saddle in a layer of another, made after this rule was chosen, the mean rise was 0.52 eV, and 0.80 eV by this rule, whose mean error was 0.50 eV (77% of the rises' mean size). 40% of those layers were of O, CO, Cl or F, and 75% on pure metals. A full layer can jam, since a step's products need their whole size in it, which can give a false lack of growth. Growth can be very sensitive to those sizes: making one residue 7% smaller cut one cycle's a hundredfold, and giving fragments that differ only in H their own sizes, in place of one, moved some onsets by over 200 K, in several functionals alike. The model also assumes that H crowds only H, that bare metal atoms crowd only each other, that a co-reactant's own O, N, halogen, Si, B, Al or Zn species crowd only each other (but for O beside a halide or oxide precursor), and that all the rest crowd each other. In DFT's layers those groups do crowd each other. The assumption stands in for a real layer's defects and for reactions on top of it, so the groups' amounts can add up to more than a real face holds. One further run has a single group."}, "checks_against_measurements": ["This model missed our pass mark against published processes (70% of each outcome right, and temperatures within 50 K, better than guessing their median and 75% in order). So did an earlier version, whose cases guided its changes. It ran at its own doses, on flat faces, and is fitted to no case, but wasn't built blind to any. Growth counted, self-limited or not, at any temperature that the paper tried, unless one foreign solid stayed favoured. The figures are rev-vdW-DF2's. Its new cases are too few for a pass. Of 6 processes that grew the metal, it grew it in 3, but all of those are just old cases with one more dose. In 6 that grew an oxide or a nitride, it grew no metal, but nothing else either. For 7 precursors, its temperatures of decomposition were a mean 219 K from the published ones (42% of the absolute temperature; +162 K with its sign), or 120 K (23%; +40 K) if their carbon can become graphite, against 85 K for guessing their median. Many of the published ones are only upper bounds, and one is disputed. On the old cases, which are no test of the changes, it grew the metal in 19 of the 24 that did (RPBE in 4, and rev-vdW-DF2 in 2 if every adsorbate crowds every other), and wrongly in 3 of the 11 that didn't. It was off by 78 K (16%; +58 K) in 18 lowest reported temperatures of growth, against 47 K for guessing, and by 267 K (50%; +255 K) in 8 of decomposition, or 126 K (24%; +37 K) with graphite, against 86 K. Temperatures outside 50 to 650 °C count as those ends, and without graphite 9 of the 15 precursors didn't decompose below 650 °C. Most of the processes that grew the metal burn the ligands of Ru, Rh or Ir, and none confirms the model's growth from a chloride, or of a silicide or an aluminide.", "Against the tabulated enthalpies of 26 whole reactions of 12 precursors (halides, carbonyls and RuO₄), for each molecule of precursor, the mean absolute error was 1.57 eV (47% of the mean size) in rev-vdW-DF2, 1.59 (47%) in r²SCAN+rVV10, 1.94 (57%) in optB88-vdW and 1.76 (52%) in RPBE. Every one was too far uphill in every method, so the methods' spread doesn't show this error. VASP repeated three of them in all but RPBE, and was a further 0.05 to 0.36 eV uphill (2% to 13% of the error). In rev-vdW-DF2, 93 differences between them of over 0.3 eV (5.1 on average) were 15% off, and 95% had the right sign. So rev-vdW-DF2 missed our pass mark (0.5 eV and 15%). For 3 that burn two precursors' ligands, the mean absolute error was 5.53 eV (8.9% of the mean size) in rev-vdW-DF2, 4.46 (7.1%) in r²SCAN+rVV10, 5.67 (9.1%) in optB88-vdW and 4.88 (7.8%) in RPBE. So rev-vdW-DF2 missed our pass mark (the same).", "Against 15 barriers of small molecules on Ru, Rh, Ir and NiAl, derived from measurements (three are those of functionals that match molecular beams, one of them RPBE), the mean absolute error was 0.41 eV (46% of the mean size) in rev-vdW-DF2, 0.50 (55%) in r²SCAN+rVV10, 0.35 (39%) in optB88-vdW and 0.16 (18%) in RPBE. On average rev-vdW-DF2 put the 7 from the gas 0.56 eV (77%) too low, the 5 splittings on the surface 0.29 eV (31%) too low and the 3 recombinations 0.28 eV (22%) too high. In rev-vdW-DF2, 29 differences between them of over 0.2 eV (0.87 on average) were 58% off, and 86% had the right sign. So rev-vdW-DF2 missed our pass mark (0.2 eV and 25%, with differences under 50% off and 85% right in sign). RPBE met it. Trends between faces are barely tested. No measured case had a halogen, a precursor or a large ligand, or was on Mo or a silicide.", "Against 9 binding energies of H, O and small molecules on Ru, Rh and Ir, derived from measurements, the mean absolute error was 0.33 eV (29% of the mean size) in rev-vdW-DF2, 0.49 (43%) in r²SCAN+rVV10, 0.33 (29%) in optB88-vdW and 0.29 (25%) in RPBE. In rev-vdW-DF2, all of them were too strong. RPBE's error is mostly that of NH₃ and two alkanes, which it binds too weakly or not at all. In rev-vdW-DF2, 7 differences between them of over 0.2 eV (0.61 on average) were 25% off, and 100% had the right sign. So rev-vdW-DF2 missed our pass mark (0.2 eV and 25%, with differences under 50% off and 85% right in sign). Trends between faces are barely tested. No measured case had a halogen, a precursor or a large ligand, or was on Mo or a compound."], "this_network": {"fragments": 63, "steps": {"with a saddle": 97, "with no saddle on their lowest proposed path": 2, "with an estimated top": 2, "dropped, since a fragment of theirs falls apart by itself": 1}, "layers": 16}, "how_steps_are_given": "Each functional's list is the reaction energy and the barrier (electronic, in eV), and log10 of the rate constant per second at 200, 300 and 400 °C. All are for the bare face, and count from reactants that lie apart, so crowding changes them. A rate is the constant times each reactant's coverage, and a landing's is for one site at its dose's pressure. The bonds and the prefactor are rev-vdW-DF2's, and the prefactor goes with the electronic barrier at 300 °C. The lists of fastest steps rank only scissions, chosen transfers and desorption, and not additions or most other reverse steps, which may be faster.", "cycle": {"simulation": "rev-vdW-DF2's at 225 °C", "outcome": "self-limited growth, off the film's composition; a dose converts or removes nearly all of the main solid within reach, so the amounts may depend on that assumed depth", "its last cycle's balance for each Ru atom, to two figures, without traces but with side reactions, which an endless supply of gas can make huge": "0.25 [RuCl2(CO)3]2(g) + 0.5 RuCl2(CO)3(g) + 2.4 SiH4(g) → 0.5 Ru2Si3(s) + 0.15 SiHCl3(g) + 0.2 SiH2Cl2(g) + 0.55 SiCl2(g) + 3 CO(g) + 4.5 H2(g)", "route": "One closed route along that cycle's net flows, for one unit of Ru2Si3. Others run beside it, so its net reaction needn't be the balance.", "net": {"reaction": "[RuCl2(CO)3]2(g) + 5 SiH4(g) → Ru2Si3(s) + 2 SiCl2(g) + 6 CO(g) + 10 H2(g)", "electronic energy, and free energy at 200, 300 and 400 °C with each gas at 1 bar, in eV": {"rev-vdW-DF2": [2.33, -5.92, -7.47, -9.03], "r²SCAN+rVV10": [3.45, -4.8, -6.35, -7.91], "optB88-vdW": [2.92, -5.34, -6.89, -8.44], "RPBE": [2.13, -6.12, -7.67, -9.23]}, "agreement": "The functionals agree on the sign at 300 °C, where they differ by up to 1.32 eV, or 19% of its mean size.", "by_other_methods": {"about": "Enthalpy at 298 K, partly from measurement. The gases and the solid's free atoms are in each method, in Gaussians, with rev-vdW-DF2's vibrations. The atoms condense by their elements' measured enthalpies of sublimation (CRC Handbook, 2000), and a compound forms from its elements in rev-vdW-DF2. It has no spin–orbit coupling, whose lowering of a heavy atom would put deposition further downhill. No rate or simulation uses it. Against the tabulated enthalpies of 12 reductions of gaseous halides and oxides by H₂, the mean absolute error was 0.46 eV (20% of the mean size) in ωB97M-V, 0.55 (23%) in ωB97M(2) and 0.35 (15%) in CCSD(T). So ωB97M-V missed our pass mark (0.5 eV and 15%). On the 26 reactions by which the slabs' methods were checked, the mean absolute error was 0.72 eV (21% of the mean size) in ωB97M-V, 0.85 (25%) in ωB97M(2) and 0.32 (9.4%) in CCSD(T). On the 3 that burn ligands, the mean absolute error was 1.68 eV (2.7% of the mean size) in ωB97M-V, 1.68 (2.7%) in ωB97M(2) and 0.32 (2.1%) in CCSD(T) (on the 1 that gave a value). No scored case had Rh or Ir.", "enthalpy_at_25_°C_eV": {"CCSD(T)": 0.25, "ωB97M-V": -0.26, "ωB97M(2)": 1.4}}}, "doses": [{"dose": "[RuCl2(CO)3]2", "sum": "[RuCl2(CO)3]2(g) + 4 Si* → 2 RuSi(s) + 2 SiCl2(g) + 6 CO(g)", "steps": [{"step": "[RuCl2(CO)3]2(g) → 2 RuCl2(CO)3*", "rev-vdW-DF2": [-4.43, 0.0, 3.6, 3.4, 2.5], "r²SCAN+rVV10": [-4.64, 0.0, 3.6, 3.5, 3.3], "optB88-vdW": [-4.23, 0.0, 3.6, 3.5, 2.9], "RPBE": [-1.19, 0.0, 0.7, -1.3, -2.7]}, {"step": "RuCl2(CO)3* → RuCl(CO)3* + Cl*", "times": "2", "rev-vdW-DF2": [-0.16, 0.28, 10.1, 10.6, 11.0], "r²SCAN+rVV10": [-0.17, 0.27, 10.2, 10.7, 11.0], "optB88-vdW": [-0.14, 0.28, 10.1, 10.6, 10.9], "RPBE": [-0.24, 0.19, 11.0, 11.4, 11.6], "bonds_at_the_saddle": "Ru–Cl 3.28 Å", "log10_prefactor": 13.0}, {"step": "RuCl(CO)3* → RuCl(CO)2* + CO*", "times": "2", "rev-vdW-DF2": [-0.46, 0.22, 10.6, 11.0, 11.3], "r²SCAN+rVV10": [-0.52, 0.28, 10.0, 10.5, 10.9], "optB88-vdW": [-0.43, 0.22, 10.7, 11.1, 11.4], "RPBE": [-0.65, 0.15, 11.4, 11.7, 11.9], "bonds_at_the_saddle": "Ru–C 3.30 Å", "log10_prefactor": 13.0}, {"step": "RuCl(CO)2* → RuCl(CO)* + CO*", "times": "2", "rev-vdW-DF2": [-0.05, 4.3, 5.7, 6.7], "r²SCAN+rVV10": [-0.1, 0.9, 3.1, 4.7, 5.9], "optB88-vdW": [-0.07, 0.77, 4.5, 5.9, 6.9], "RPBE": [-0.12, 0.92, 2.9, 4.6, 5.8], "bonds_at_the_saddle": "Ru–C 2.48 Å", "log10_prefactor": 12.7}, {"step": "RuCl(CO)* → RuCl* + CO*", "times": "2", "rev-vdW-DF2": [0.25, 0.8, 3.9, 5.4, 6.4], "r²SCAN+rVV10": [0.33, 0.88, 3.1, 4.7, 5.8], "optB88-vdW": [0.24, 0.83, 3.6, 5.1, 6.1], "RPBE": [0.09, 0.98, 2.0, 3.8, 5.1], "bonds_at_the_saddle": "Ru–C 2.41 Å", "log10_prefactor": 12.4}, {"step": "RuCl* → Ru* + Cl*", "times": "2", "rev-vdW-DF2": [0.81, 0.86, 3.4, 5.0, 6.1], "r²SCAN+rVV10": [0.69, 0.73, 4.7, 6.1, 7.0], "optB88-vdW": [0.83, 0.86, 3.4, 5.0, 6.1], "RPBE": [0.95, 0.96, 2.3, 4.1, 5.4], "bonds_at_the_saddle": "Ru–Cl 4.24 Å", "log10_prefactor": 12.5}, {"step": "CO* → CO(g)", "times": "6", "rev-vdW-DF2": [1.77, 1.77, -2.3, 0.8, 3.0], "r²SCAN+rVV10": [1.87, 1.87, -3.4, -0.1, 2.2], "optB88-vdW": [1.72, 1.72, -1.7, 1.3, 3.4], "RPBE": [1.4, 1.4, 1.7, 4.1, 5.7], "log10_prefactor": 16.4}, {"step": "Ru* → Ru(s)", "times": "2", "reaction_energy_eV": {"rev-vdW-DF2": -1.86, "r²SCAN+rVV10": -1.65, "optB88-vdW": -1.77, "RPBE": -1.63}}, {"step": "2/3 Ru(s) + Si* → 1/3 Ru2Si3(s)", "times": "3", "reaction_energy_eV": {"rev-vdW-DF2": -1.12, "r²SCAN+rVV10": -1.31, "optB88-vdW": -1.09, "RPBE": -1.26}}, {"step": "Ru2Si3(s) → 2 RuSi(s) + Si*", "reaction_energy_eV": {"rev-vdW-DF2": 0.74, "r²SCAN+rVV10": 0.75, "optB88-vdW": 0.87, "RPBE": 0.83}}, {"step": "Cl* + Si* → SiCl*", "times": "2", "rev-vdW-DF2": [-0.71, 0.11, 11.0, 11.2, 11.4], "r²SCAN+rVV10": [-0.86, 0.13, 10.8, 11.1, 11.2], "optB88-vdW": [-0.72, 0.08, 11.3, 11.5, 11.6], "RPBE": [-1.0, 0.05, 11.7, 11.8, 11.8], "bonds_at_the_saddle": "Si–Cl 2.49 Å", "log10_prefactor": 12.2}, {"step": "SiCl* + Cl* → SiCl2*", "times": "2", "rev-vdW-DF2": [-0.42, 0.13, 10.8, 11.0, 11.2], "r²SCAN+rVV10": [-0.42, 0.17, 10.4, 10.7, 10.9], "optB88-vdW": [-0.49, 0.09, 11.2, 11.4, 11.5], "RPBE": [-0.52, 0.13, 10.8, 11.0, 11.2], "bonds_at_the_saddle": "Si–Cl 2.58 Å", "log10_prefactor": 12.2}, {"step": "SiCl2* → SiCl2(g)", "times": "2", "rev-vdW-DF2": [2.54, 2.54, -9.3, -4.8, -1.6], "r²SCAN+rVV10": [2.88, 2.88, -12.9, -7.7, -4.1], "optB88-vdW": [2.48, 2.48, -8.6, -4.2, -1.1], "RPBE": [1.82, 1.82, -1.5, 1.6, 3.8], "log10_prefactor": 17.6}]}, {"dose": "SiH4", "sum": "2 RuSi(s) + 5 SiH4(g) → Ru2Si3(s) + 10 H2(g) + 4 Si*", "steps": [{"step": "SiH4(g) → SiH4*", "times": "5", "rev-vdW-DF2": [-1.57, 0.0, 5.2, 5.1, 5.1], "r²SCAN+rVV10": [-1.78, 0.0, 5.2, 5.1, 5.1], "optB88-vdW": [-1.37, 0.0, 5.2, 5.1, 5.1], "RPBE": [-0.94, 0.0, 5.2, 5.1, 5.1]}, {"step": "SiH4* → SiH3* + H*, with no saddle by assumption", "times": "5", "note": "Many starts of SiH4* fell apart as they relaxed on the learned potential PET-MAD, so the simulation lets it split and rejoin with no saddle, beside any path that has one. DFT didn't test that.", "reaction_energy_eV": {"rev-vdW-DF2": 0.0, "r²SCAN+rVV10": 0.05, "optB88-vdW": -0.03, "RPBE": 0.03}}, {"step": "SiH3* → SiH2* + H*", "times": "5", "rev-vdW-DF2": [0.3, 0.61, 7.8, 8.9, 9.6], "r²SCAN+rVV10": [0.36, 0.72, 6.7, 7.9, 8.8], "optB88-vdW": [0.3, 0.64, 7.5, 8.6, 9.4], "RPBE": [0.33, 0.67, 7.2, 8.4, 9.2], "bonds_at_the_saddle": "Si–H 3.53 Å", "log10_prefactor": 14.2}, {"step": "SiH2* → SiH* + H*", "times": "5", "rev-vdW-DF2": [0.11, 0.44, 9.3, 10.0, 10.5], "r²SCAN+rVV10": [0.06, 0.43, 9.4, 10.1, 10.6], "optB88-vdW": [0.2, 0.55, 8.2, 9.1, 9.7], "RPBE": [0.21, 0.57, 8.0, 9.0, 9.6], "bonds_at_the_saddle": "Si–H 3.46 Å", "log10_prefactor": 13.9}, {"step": "SiH* → Si* + H*", "times": "5", "rev-vdW-DF2": [0.17, 0.42, 9.6, 10.3, 10.8], "r²SCAN+rVV10": [0.28, 0.58, 8.0, 9.0, 9.7], "optB88-vdW": [0.19, 0.46, 9.2, 9.9, 10.5], "RPBE": [0.26, 0.51, 8.6, 9.5, 10.1], "bonds_at_the_saddle": "Si–H 2.82 Å", "log10_prefactor": 14.0}, {"step": "2 RuSi(s) + Si* → Ru2Si3(s)", "reaction_energy_eV": {"rev-vdW-DF2": -0.74, "r²SCAN+rVV10": -0.75, "optB88-vdW": -0.87, "RPBE": -0.83}}, {"step": "2 H* → H2*", "times": "10", "rev-vdW-DF2": [0.1, 0.2, 10.9, 11.2, 11.5], "r²SCAN+rVV10": [0.07, 0.17, 11.2, 11.5, 11.7], "optB88-vdW": [0.12, 0.24, 10.4, 10.8, 11.2], "RPBE": [0.05, 0.16, 11.3, 11.6, 11.8], "bonds_at_the_saddle": "H–H 1.32 Å", "log10_prefactor": 12.9}, {"step": "H2* → H2(g)", "times": "10", "rev-vdW-DF2": [0.35, 0.35, 11.5, 12.1, 12.4], "r²SCAN+rVV10": [0.48, 0.48, 10.1, 10.9, 11.4], "optB88-vdW": [0.26, 0.26, 12.5, 12.8, 13.1], "RPBE": [0.13, 0.13, 13.0, 13.1, 13.1], "log10_prefactor": 15.1}]}]}, "competing_reactions": {"fastest_steps_of_each_reactant_and_ligand": {"RuCl2(CO)3*": [{"step": "RuCl2(CO)3* → RuCl(CO)3* + Cl*", "values": "as above"}, {"step": "RuCl2(CO)3* + Si* → RuCl(CO)3* + SiCl*", "rev-vdW-DF2": [-0.87, 0.4, 8.5, 9.2, 9.7], "r²SCAN+rVV10": [-1.03, 0.46, 7.8, 8.7, 9.3], "optB88-vdW": [-0.86, 0.37, 8.9, 9.5, 10.0], "RPBE": [-1.24, 0.41, 8.5, 9.2, 9.7], "bonds_at_the_saddle": "Ru–Cl 2.79 Å, Cl–Si 2.49 Å", "log10_prefactor": 12.8}, {"step": "RuCl2(CO)3* → RuCl2(CO)2* + CO*", "rev-vdW-DF2": [-0.83, 0.51, 7.1, 8.1, 8.8], "r²SCAN+rVV10": [-0.89, 0.48, 7.5, 8.4, 9.0], "optB88-vdW": [0.44, 7.8, 8.7, 9.3], "RPBE": [-0.83, 0.35, 8.8, 9.5, 9.9], "bonds_at_the_saddle": "Ru–C 2.57 Å", "log10_prefactor": 12.6}, {"step": "RuCl2(CO)3* → RuCl2(CO)3(g)", "rev-vdW-DF2": [3.15, 3.15, -14.6, -8.9, -4.9], "r²SCAN+rVV10": [3.37, 3.37, -17.0, -10.8, -6.5], "optB88-vdW": [3.1, 3.1, -14.0, -8.4, -4.5], "RPBE": [1.18, 1.18, 6.4, 8.4, 9.9], "log10_prefactor": 18.8}], "SiH4*": [{"step": "SiH4* → SiH3* + H*, with no saddle by assumption", "values": "as above"}, {"step": "SiH4* → SiH3* + H*", "rev-vdW-DF2": [0.0, 0.35, 10.1, 10.7, 11.2], "r²SCAN+rVV10": [0.05, 0.44, 9.2, 9.9, 10.5], "optB88-vdW": [-0.03, 0.36, 10.1, 10.7, 11.2], "RPBE": [0.03, 0.41, 9.6, 10.3, 10.8], "bonds_at_the_saddle": "Si–H 3.26 Å", "log10_prefactor": 13.9}, {"step": "SiH4* + Cl* → SiH3* + HCl*", "note": "Its lowest proposed path had no saddle. Any further barrier is the height of a pose on that path over the lowest one.", "rev-vdW-DF2": [0.74, 0.74, 6.0, 7.5, 8.6], "r²SCAN+rVV10": [0.8, 0.8, 5.4, 7.0, 8.2], "optB88-vdW": [0.69, 0.69, 6.5, 7.9, 8.9], "RPBE": [0.62, 0.62, 7.2, 8.5, 9.3], "log10_prefactor": 14.0}, {"step": "SiH4* → SiH4(g)", "rev-vdW-DF2": [1.57, 1.57, -0.4, 2.4, 4.4], "r²SCAN+rVV10": [1.78, 1.78, -2.7, 0.5, 2.8], "optB88-vdW": [1.37, 1.37, 1.7, 4.2, 5.9], "RPBE": [0.94, 0.94, 6.3, 7.9, 9.1], "log10_prefactor": 16.2}], "CO*": [{"step": "CO* → CO(g)", "values": "as above"}, {"step": "CO* → C* + O*", "rev-vdW-DF2": [0.97, 2.82, -17.4, -12.3, -8.6], "r²SCAN+rVV10": [0.8, 2.87, -17.9, -12.6, -9.0], "optB88-vdW": [0.95, 2.78, -16.9, -11.9, -8.3], "RPBE": [1.68, 3.33, -22.9, -16.8, -12.5], "bonds_at_the_saddle": "C–O 1.84 Å", "log10_prefactor": 12.5}]}, "the_precursor_alone": {"about": "One dose and purge of the precursor on the clean face at 400 °C, in rev-vdW-DF2's simulation.", "gases_given_off_less_taken_up_per_nm2": {"CO(g)": 130, "RuCl2(CO)3(g)": -44, "Cl2(g)": 25, "SiCl4(g)": 7.5, "[RuCl2(CO)3]2(g)": -0.31, "RuCl3(g)": 0.032}, "left_on_each_nm2": {"Cl*": 8.2}, "doubt": "For its gases to leave at 400 °C, the model's crowding has to weaken their binding: Cl2's by at least 1.1 eV. On a real face they may stay, or react in another way.", "one_of_its_routes": "RuCl2(CO)3(g) → Ru(s) + Cl2(g) + 3 CO(g)", "steps": [{"step": "RuCl2(CO)3(g) → RuCl2(CO)3*", "rev-vdW-DF2": [-3.15, 0.0, 1.3, 2.9, 3.6], "r²SCAN+rVV10": [-3.37, 0.0, 0.2, 2.0, 3.1], "optB88-vdW": [-3.1, 0.0, 0.9, 2.5, 3.5], "RPBE": [-1.18, 0.0, 3.7, 3.7, 3.6]}, {"step": "RuCl2(CO)3* → RuCl2(CO)2* + CO*", "values": "as above"}, {"step": "RuCl2(CO)2* → RuCl2(CO)* + CO*", "note": "In DFT further bonds parted beyond its top.", "rev-vdW-DF2": [0.02, 0.74, 5.3, 6.6, 7.6], "r²SCAN+rVV10": [-0.06, 4.7, 6.2, 7.2], "optB88-vdW": [0.02, 0.72, 5.5, 6.8, 7.7], "RPBE": [-0.31, 0.64, 6.2, 7.5, 8.3], "bonds_at_the_saddle": "Ru–C 2.99 Å", "log10_prefactor": 13.1}, {"step": "RuCl2(CO)* → RuCl2* + CO*", "rev-vdW-DF2": [-0.17, 0.99, 2.3, 4.1, 5.4], "r²SCAN+rVV10": [-0.16, 1.16, 0.5, 2.6, 4.1], "optB88-vdW": [-0.18, 0.99, 2.3, 4.1, 5.4], "RPBE": [-0.16, 1.12, 0.9, 2.9, 4.4], "bonds_at_the_saddle": "Ru–C 2.13 Å", "log10_prefactor": 12.8}, {"step": "RuCl2* → RuCl* + Cl*", "rev-vdW-DF2": [0.56, 3.4, 5.1, 6.3], "r²SCAN+rVV10": [0.65, 0.88, 3.9, 5.5, 6.7], "optB88-vdW": [0.55, 0.89, 3.7, 5.4, 6.6], "RPBE": [0.38, 0.87, 4.0, 5.6, 6.7], "bonds_at_the_saddle": "Ru–Cl 3.66 Å", "log10_prefactor": 13.2}, {"step": "RuCl* → Ru* + Cl*", "values": "as above"}, {"step": "CO* → CO(g)", "times": "3", "values": "as above"}, {"step": "2 Cl* → Cl2(g)", "note": "No minimum was found for Cl2*, whose pieces stand for it.", "rev-vdW-DF2": [3.25, 3.25, -19.3, -13.4, -9.3], "r²SCAN+rVV10": [3.52, 3.52, -22.2, -15.8, -11.3], "optB88-vdW": [3.24, 3.24, -19.2, -13.3, -9.2], "RPBE": [2.45, 2.45, -10.7, -6.3, -3.2], "log10_prefactor": 15.2}, {"step": "Ru* → Ru(s)", "values": "as above"}]}, "by_thermodynamics": {"about": "Each reactant's most favourable overall reaction by itself or with the film, whatever its rate, among the calculated solids and this network's gases, by rev-vdW-DF2's free energy at 300 °C.", "[RuCl2(CO)3]2": {"reaction": "4 RuSi(s) + [RuCl2(CO)3]2(g) → 3 SiO2(s) + 6 Ru(s) + 6 C(s) + SiCl4(g)", "electronic energy, and free energy at 200, 300 and 400 °C with each gas at 1 bar, in eV": {"rev-vdW-DF2": [-14.03, -12.64, -12.37, -12.09], "r²SCAN+rVV10": [-14.93, -13.54, -13.28, -12.99], "optB88-vdW": [-15.08, -13.7, -13.43, -13.15], "RPBE": [-10.57, -9.18, -8.91, -8.63]}, "agreement": "The functionals agree on the sign at 300 °C, where they differ by up to 4.52 eV, or 38% of its mean size."}, "SiH4": {"reaction": "2 RuSi(s) + SiH4(g) → Ru2Si3(s) + 2 H2(g)", "electronic energy, and free energy at 200, 300 and 400 °C with each gas at 1 bar, in eV": {"rev-vdW-DF2": [-0.82, -1.31, -1.4, -1.49], "r²SCAN+rVV10": [-0.67, -1.16, -1.25, -1.34], "optB88-vdW": [-0.82, -1.3, -1.39, -1.49], "RPBE": [-0.56, -1.05, -1.14, -1.23]}, "agreement": "The functionals agree on the sign at 300 °C, where they differ by up to 0.26 eV, or 20% of its mean size."}}, "decomposition_in_the_gas": {"method": "Single points in Gaussian bases in our DFT code, on PBE0-D3(BJ) structures, for the single steps that a search with the learned potential OrbMol-v2 found likeliest. Saddles have transition-state theory's rates, and bonds that break without one a ceiling, from rejoining at every collision. The rates are for 10 Pa of the vapour in 100 Pa of N2, and are forward ones alone, so less is lost where the products rejoin. Surfaces, chains and routes of several steps aren't counted, and can be far faster. Against 5 measured rates of silanes' and aluminium alkyls' eliminations at high pressure, the rates were off by a mean factor of 18.1 in ωB97M-V, 19.8 in PBE0-D3(BJ) and 86.0 in r²SCAN-D4. As free-energy barriers, in ωB97M-V, 8 differences between them of over 0.2 eV (0.68 on average) were 29% off, and 100% had the right sign. So ωB97M-V missed our pass mark (tenfold, with differences under 50% off and 85% right in sign). No transition metal's rate was checked, nor the slowing at low pressure. These rates aren't in the simulation.", "[RuCl2(CO)3]2": {"fastest_at_400_°C": "Ru2Cl4(CO)6 → Ru2Cl4(CO)5 + CO", "doubts": ["Some of these results are doubtful; see the notes after them."], "log10 of a ceiling on the calculated channels' forward rate per second at 200, 300 and 400 °C": {"ωB97M-V": [6.9, 6.8, 6.8], "PBE0-D3(BJ)": [6.9, 6.8, 6.4], "r²SCAN-D4": [6.8, 6.8, 6.2], "ωB97M(2)": [6.9, 6.8, 6.8], "CCSD(T)": [6.9, 6.8, 6.8]}, "note": "The rate also counts the bridged molecule's own channels, which fade as it splits, so it can fall with temperature.", "notes_on_the_results": {"doubts": ["The splitting of Ru2Cl4(CO)6 isn't counted as decomposition. In ωB97M-V, under 0.1% of the formula units in 10 Pa are single RuCl2(CO)3 at 100 °C, and 6.03% at 400 °C. The total lacks their reactions with each other, and the oligomers' own channels, but for a neutral ligand's loss."]}}, "SiH4": {"fastest_at_400_°C": "SiH4 → SiH2 + H2", "doubts": ["This molecule is one of the check's. At 837 °C and high pressure, ωB97M-V's rate for single molecules is 7.4 times too slow."], "log10 of the calculated channels' forward rate per second at 200, 300 and 400 °C": {"ωB97M-V": [-13.9, -9.4, -6.3], "PBE0-D3(BJ)": [-14.8, -10.2, -6.9], "r²SCAN-D4": [-15.2, -10.5, -7.2], "ωB97M(2)": [-14.9, -10.2, -7.0], "CCSD(T)": [-14.4, -9.8, -6.7]}}}}, "simulated_growth": {"about": "Simulated every 25 °C. Growth is the metal's atoms a nm² in the last cycle, and counts from 0.15. It's unlimited, as in chemical vapour deposition, if it's over 30 or if a dose of the precursor by itself still deposits over a quarter as much after 200 to 1,900 s of it, on the shared steps, which lack any traps or routes that this cycle's add. That deposit may then still be changing, by tenfold or more. What one reactant deposits otherwise is named at about that share, and etching is a net loss of the metal. Such rates assume an endless supply of gas. Self-limited growth needn't be saturated, since the cycle may clear the residues that stop a reactant by itself. A window is where growth is self-limited, the metal's share of the deposit is within 9 at.% of the film's, the precursor doesn't go on depositing with its residues, and no foreign solid is named. One is named only if it's favoured at the end of every dose (in unlimited growth, of the precursor's), among the elements and the incomplete set of compounds, nearly all binary, that were calculated. The face also has to hold over one atom a nm² of each of its foreign elements, even if only in whole ligands, so a solid may be favoured within a window too. Of several, the one that gains most for each of its atoms is named, though another may be more stable. Wherever growth passed those tests as self-limited, up to five cycles were also run with the precursor's dose 100 times as long, and likewise with that of any co-reactant with Al or Zn. The precursor's part of a deposit is its metal, and that co-reactant's is all the rest. Unless that part was then under 4.5 atoms a nm², or under 7.5 times the usual growth, whole runs followed with the dose 10 and 100 times as long, and one that swings gives its mean. A rise from one length to the next is steep if each usual dose's length adds over 0.15 atoms a nm², and over a quarter of the usual growth. Growth doesn't count as self-limited where that part passes 45 atoms a nm² (80 for the precursor on a metal, with a co-reactant of Si or B, or with one of Al or Zn where the precursor alone deposits under 0.15) with or after a steep rise, even if it then levels off. Where the hundredfold dose gave under 45, but over 13.5 and over 22.5 times the usual growth, a dose 1,000 times as long was run too, which counts only if its own rise is steep. All those runs start from the clean face, which a longer dose can poison sooner, so a rise can be missed. The amounts are given up to 400 °C, and not for the further runs. All four functionals put every checked deposition from a halide, a carbonyl or RuO4 too far uphill, by about half of its enthalpy's mean size, so a lack of growth, or etching, may be false even where they agree.", "doubt": "Any metal from the precursor by itself grows at this compound face's rates, though it would soon cover the face, so such growth may be false. The precursor's carbon has no sink in the model's main runs, so any that stays shuts the face, and limits the growth by assumption. A lack of deposition by the precursor alone, or a window's upper end, is therefore no sign that it's stable. In the other limit, if its carbon can also become graphite with no barrier, which may be too easy, the precursor alone first goes on depositing at 300 °C in rev-vdW-DF2. Only bare C atoms and chains become graphite, so any other fragments can jam the face, and delay that by over 100 K. RuCl3 (which is assumed to be as volatile as RuI3) leaves as fast as its vapour pressure in the model allows at 400 to 525 °C in rev-vdW-DF2; 350 to 550 °C in r²SCAN+rVV10; 425 to 550 °C in optB88-vdW. That rate is an upper bound, and the pressure can be several powers of ten off, so any etching, onset or end of growth there is unsure. In rev-vdW-DF2 at 175 to 400 °C a dose converts or removes nearly all of the main solid in the one layer within reach, so with a deeper reach it might go on.", "rev-vdW-DF2": {"°C": [100, 150, 200, 250, 300, 350, 400], "Ru in a cycle": [0.77, 13, 14, 14, 16, 47, 71], "Si in a cycle": [1.1, 20, 21, 21, 24, 71, 110], "Ru from the precursor alone, with no sink for its carbon": [0, 0, 0.027, 0.028, 0.59, 5.2, 28], "Ru from the precursor alone, if its residues can form solids, and its carbon graphite, with no barrier": [0, 0, 0.027, 0.028, 0.59, 5.2, 28], "atoms a nm² in a cycle with longer doses of [RuCl2(CO)3]2": {"100 °C": {"times as long": [1, 10, 100], "Ru": [0.77, 3.1, 10], "Si": [1.1, 4.7, 15]}}, "C left in broken ligands by its first dose": [0, 0, 0, 0, 0, 0, 0], "at_75_°C_where_the_cycles_give_no_growth": {"left_on_each_nm2": {"Si*": 14, "RuCl(CO)2*": 1.4, "Ru(CO)2*": 1.2, "Ru(CO)3*": 0.51}, "most_limiting_step": "CO* → CO(g), in the dose and purge of [RuCl2(CO)3]2. Its barrier on the bare face is 1.77 eV. Made ten times faster both ways, it raises the growth a few cycles later from 0.051 to 0.14, the most of 16 tried that pile up no residue. Over the last 20 of 200 more cycles the mean growth is 0.14 with that haste, and 0.051 without."}}, "r²SCAN+rVV10": {"outcomes": {"50 to 100 °C": "no growth of RuSi", "125 °C": "self-limited growth, off the film's composition, with solid SiO2 favoured", "150 °C": "self-limited growth, off the film's composition, with solid SiC favoured", "175 to 200 °C": "self-limited growth, off the film's composition", "225 to 375 °C": "self-limited growth, off the film's composition; a dose converts or removes nearly all of the main solid within reach, so the amounts may depend on that assumed depth", "400 to 500 °C": "unlimited growth, off the film's composition; a dose converts or removes nearly all of the main solid within reach, so the amounts may depend on that assumed depth", "525 to 650 °C": "unlimited growth, off the film's composition"}, "°C": [100, 150, 200, 250, 300, 350, 400], "Ru in a cycle": [0.15, 10, 13, 14, 14, 19, 52], "Si in a cycle": [0.22, 15, 19, 21, 22, 28, 78], "Ru from the precursor alone, with no sink for its carbon": [0.0099, 0, 0, 0.018, 0.17, 2.1, 10], "Ru from the precursor alone, if its residues can form solids, and its carbon graphite, with no barrier": [0.0099, 0, 0, 0.018, 0.17, 2.1, 10], "atoms a nm² in a cycle with longer doses of [RuCl2(CO)3]2": {"125 °C": {"times as long": [1, 10, 100], "Ru": [1.4, 11, 12], "Si": [2.1, 16, 18]}, "375 °C": {"times as long": [1, 10, 100], "Ru": [29, 73, 360], "Si": [43, 110, 540]}}, "C left in broken ligands by its first dose": [0, 0, 0, 0, 0, 0, 0], "at_100_°C_where_the_cycles_give_no_growth": {"left_on_each_nm2": {"Si*": 14, "RuCl(CO)2*": 2.4, "RuCl(CO)*": 0.37, "Ru(CO)2*": 0.2}, "most_limiting_step": "CO* → CO(g), in the dose and purge of [RuCl2(CO)3]2. Its barrier on the bare face is 1.87 eV. Made ten times faster both ways, it raises the growth a few cycles later from 0.15 to 0.55, the most of 18 tried that pile up no residue. Over the last 20 of 200 more cycles the mean growth is 0.55 with that haste, and 0.15 without."}}, "optB88-vdW": {"outcomes": {"50 to 75 °C": "no growth of RuSi", "100 °C": "self-limited growth, off the film's composition", "125 °C": "self-limited growth, off the film's composition, with solid SiC favoured", "150 °C": "self-limited growth, off the film's composition", "175 to 300 °C": "self-limited growth, off the film's composition; a dose converts or removes nearly all of the main solid within reach, so the amounts may depend on that assumed depth", "325 to 500 °C": "unlimited growth, off the film's composition; a dose converts or removes nearly all of the main solid within reach, so the amounts may depend on that assumed depth", "525 to 650 °C": "unlimited growth, off the film's composition"}, "°C": [100, 150, 200, 250, 300, 350, 400], "Ru in a cycle": [1.3, 14, 14, 15, 23, 50, 70], "Si in a cycle": [1.9, 20, 21, 22, 34, 75, 100], "Ru from the precursor alone, with no sink for its carbon": [0, 0.012, 0.023, 0.029, 0.52, 4.5, 23], "Ru from the precursor alone, if its residues can form solids, and its carbon graphite, with no barrier": [0, 0.012, 0.023, 0.029, 0.52, 4.5, 23], "atoms a nm² in a cycle with longer doses of [RuCl2(CO)3]2": {"100 °C": {"times as long": [1, 10, 100], "Ru": [1.3, 5.7, 11], "Si": [1.9, 8.6, 16]}}, "C left in broken ligands by its first dose": [0, 0, 0, 0, 0, 0, 0], "at_75_°C_where_the_cycles_give_no_growth": {"left_on_each_nm2": {"Si*": 14, "Ru(CO)2*": 2.4, "Ru(CO)3*": 0.61, "RuCl(CO)2*": 0.24}, "most_limiting_step": "CO* → CO(g), in the dose and purge of [RuCl2(CO)3]2. Its barrier on the bare face is 1.72 eV. Made ten times faster both ways, it raises the growth a few cycles later from 0.1 to 0.34, the most of 21 tried that pile up no residue. Over the last 20 of 200 more cycles the mean growth is 0.34 with that haste, and 0.1 without."}}, "RPBE": {"outcomes": {"50 °C": "no growth of RuSi", "75 to 150 °C": "self-limited growth, off the film's composition", "175 to 325 °C": "self-limited growth, off the film's composition; a dose converts or removes nearly all of the main solid within reach, so the amounts may depend on that assumed depth", "350 to 625 °C": "unlimited growth, off the film's composition; a dose converts or removes nearly all of the main solid within reach, so the amounts may depend on that assumed depth", "650 °C": "unlimited growth, off the film's composition"}, "°C": [100, 150, 200, 250, 300, 350, 400], "Ru in a cycle": [4.8, 11, 13, 13, 16, 30, 35], "Si in a cycle": [7.2, 17, 20, 20, 23, 46, 52], "Ru from the precursor alone, with no sink for its carbon": [0.011, 0.009, 0.057, 0.23, 0.95, 2.7, 8.5], "Ru from the precursor alone, if its residues can form solids, and its carbon graphite, with no barrier": [0.011, 0.009, 0.057, 0.23, 0.95, 2.7, 8.5], "atoms a nm² in a cycle with longer doses of [RuCl2(CO)3]2": {"300 °C": {"times as long": [1, 10, 100], "Ru": [16, 38, 130], "Si": [23, 58, 190]}, "325 °C": {"times as long": [1, 10, 100], "Ru": [20, 45, 190], "Si": [30, 68, 280]}}, "C left in broken ligands by its first dose": [0, 0, 0, 0, 0, 0, 0], "at_50_°C_where_the_cycles_give_no_growth": {"left_on_each_nm2": {"Si*": 12, "RuCl(CO)*": 3.0, "RuCl*": 0.49, "Ru(CO)2*": 0.1}, "most_limiting_step": "Ru(CO)* → Ru* + CO*, in the dose and purge of SiH4. Its barrier on the bare face is 0.70 eV. Made ten times faster both ways, it raises the growth a few cycles later from 0.054 to 0.11, the most of 20 tried that pile up no residue. Over the last 20 of 200 more cycles the mean growth is 0.11 with that haste, and 0.054 without. It makes a bare adatom, which real growth may not need."}}, "rev-vdW-DF2, if every adsorbate crowds every other": {"50 to 650 °C": "no growth of RuSi"}, "rev-vdW-DF2, if a metal atom can join or leave the film with one halogen, as at a kink": {"50 °C": "no growth of RuSi", "75 °C": "self-limited growth, off the film's composition", "100 °C": "self-limited growth, off the film's composition, with solid SiO2 favoured", "125 °C": "self-limited growth, off the film's composition, with solid SiC favoured", "150 to 275 °C": "self-limited growth, off the film's composition; a dose converts or removes nearly all of the main solid within reach, so the amounts may depend on that assumed depth", "300 to 450 °C": "unlimited growth, off the film's composition; a dose converts or removes nearly all of the main solid within reach, so the amounts may depend on that assumed depth", "475 to 650 °C": "unlimited growth, off the film's composition"}}, "one_simulated_cycle": {"about": "Cycle 3 of rev-vdW-DF2's simulation at 225 °C, on each nm². Only the largest amounts are given.", "doses": [{"dose": "[RuCl2(CO)3]2", "gases_given_off_less_taken_up": {"CO(g)": 42, "RuCl2(CO)3(g)": -7.0, "SiCl2(g)": 3.8, "[RuCl2(CO)3]2(g)": -3.4, "SiCl4(g)": 0.11}, "left_after_its_purge": {"SiCl3*": 3.3, "RuCl3*": 3.0, "Cl*": 0.43, "RuCl2*": 0.12}, "change_in_solids": {"RuSi(s)": 16, "Ru2Si3(s)": -3.0, "Ru4Si3(s)": 0.23, "Ru(s)": 0.055}}, {"dose": "SiH4", "gases_given_off_less_taken_up": {"H2(g)": 63, "SiH4(g)": -33, "SiCl2(g)": 3.8, "SiH2Cl2(g)": 2.8, "SiHCl3(g)": 2.1, "SiH3Cl(g)": 0.061, "HCl(g)": 0.011}, "left_after_its_purge": {"Si*": 14}, "change_in_solids": {"RuSi(s)": -16, "Ru2Si3(s)": 9.9, "Ru4Si3(s)": -0.23, "Ru(s)": -0.055}}]}, "simulated_window_up_to_400_°C": {"rev-vdW-DF2": "none", "r²SCAN+rVV10": "none", "optB88-vdW": "none", "RPBE": "none", "agreement": "No functional has one.", "rev-vdW-DF2, if every adsorbate crowds every other": "none", "rev-vdW-DF2, if a metal atom can join or leave the film with one halogen, as at a kink": "none", "self-limited growth, without the window's other conditions": {"rev-vdW-DF2": "100 to 325 °C", "r²SCAN+rVV10": "125 to 375 °C", "optB88-vdW": "100 to 300 °C", "RPBE": "75 to 325 °C"}}}